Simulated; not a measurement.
{"step": "Al(CH3)3F* + WF5* → Al(CH3)2F* + W(CH3)F5*", "face": "W(110)", "about": "Part of a network of reactions for the thermal atomic layer deposition of W on itself. The slab was cut from the crystal at rev-vdW-DF2's lattice (a = 3.172 Å), and is 6.7 Å thick, with its lowest 50% of atoms held. In rev-vdW-DF2's tests of this slab with Cl, CO and an adatom, a finer k-mesh than the energies' moved an energy of adsorption by up to 0.04 eV (2.1%), a wider cell (where the site was the same) by 0.010 eV (0.5%), and more held layers by 0.02 eV (0.8%), where the percentages are of those energies' mean size.", "method": "Plane-wave PAW DFT in our DFT code. rev-vdW-DF2 made the structures and vibrations, from starts that learned potentials proposed, and r²SCAN+rVV10, optB88-vdW and RPBE are single points on those structures. optB88-vdW is close kin to rev-vdW-DF2, so their agreement shows little, and RPBE has no dispersion, so it binds large fragments too weakly. A star marks what is adsorbed. Each fragment is alone in its cell on a clean face, where a film that grows is crowded and rough. Energies are electronic, with no zero-point energy unless they say so. The slab is W100, with its lowest 50 atoms held, in a cell of 1.78 nm² by 25 Å, with a dipole correction. Its k-mesh is 2×2 shifted for structures and 3×3 shifted for energies, which are extrapolated from a Gaussian smearing of 0.2 eV. Each energy had a search for lower electronic states. rev-vdW-DF2's also tested for a magnet, and the other methods have spin only where it found one. Wavenumbers are with the slab held still, so by the reduced mass the stretch of a bond to one of its atoms is too low, by up to about half where that atom is much the lighter. Reactants and products are each at their lowest found, and apart, from runs that aren't among those timed here. Atoms count as bonded within 1.22 times the sum of their covalent radii plus 0.1 Å, and hollows of different stacking aren't told apart.", "search": "The learned potential PET-MAD began 36 scans and 80 guesses with the bonds half made, and refined the lowest. Another learned potential climbed from 32 copies of the lowest tops. DFT tried 3 of the lowest paths, and a lower one may exist. Moves between sites and conformers are taken to be faster than the step. One calculator jumped between all these structures, which is the likely cause of any warning on its trajectory's energy.", "known_errors": ["Against 15 barriers of small molecules on Ru, Rh, Ir and NiAl, derived from measurements (three are those of functionals that match molecular beams, one of them RPBE), the mean absolute error was 0.41 eV (46% of the mean size) in rev-vdW-DF2, 0.50 (55%) in r²SCAN+rVV10, 0.35 (39%) in optB88-vdW and 0.16 (18%) in RPBE. On average rev-vdW-DF2 put the 7 from the gas 0.56 eV (77%) too low, the 5 splittings on the surface 0.29 eV (31%) too low and the 3 recombinations 0.28 eV (22%) too high. In rev-vdW-DF2, 29 differences between them of over 0.2 eV (0.87 on average) were 58% off, and 86% had the right sign. So rev-vdW-DF2 missed our pass mark (0.2 eV and 25%, with differences under 50% off and 85% right in sign). RPBE met it. Trends between faces are barely tested. No measured case had a halogen, a precursor or a large ligand, or was on Mo or a silicide.", "In all 26 whole reactions that were checked against tabulated enthalpies (of metal halides, carbonyls and RuO₄), all four methods put the way from the gaseous precursor to the film too far uphill, by a mean 1.6 to 1.9 eV a molecule (47% to 57% of the mean size). Their spread doesn't show this error, and how it's shared among the steps is unknown.", "A random 162 steps were searched again on PET-MAD alone, about three times as hard and from another seed. In rev-vdW-DF2 its top was over 0.1 eV lower (about 14% of a typical barrier) in 24, and that much higher in 11. Only 10 of the lower ones were converged saddles that lead to the products, and those were at most 0.5 eV lower.", "As a test of the program alone, VASP made r²SCAN+rVV10 single points on the same structures for 1099 steps of smaller fragments without spin. Its barriers differed from our DFT code's by a mean 0.004 eV (0.6% of their mean size), and by at most 0.03."], "outcome": "On the lowest proposed path DFT couldn't converge this step's saddle, so the barrier is only an estimate, which may be too high or too low. The top is no stationary point: DFT relaxed it with its reacting coordinates held where PET-MAD's path was highest, and with springs on any other bond within the adsorbate that was about to part. Its distances from the slab were held too, as a first relaxation slid away from that point or was otherwise unsound. ", "reaction_energy_eV": {"rev-vdW-DF2": 0.16, "r²SCAN+rVV10": 0.11, "optB88-vdW": 0.37, "RPBE": 0.46, "range": "0.35 eV, 127% of their mean size (0.26 eV without RPBE)", "signs": "agree"}, "in_rev-vdW-DF2": {"apart": {"Al(CH3)3F*": "Al to 3 W; C to 1 W (×2); H to 1 W (×2); F to 1 W", "WF5*": "W to 4 W; F to 1 W (×4)", "Al(CH3)2F*": "Al to 4 W; C to 2 W (×2); H to 1 W (×2)", "W(CH3)F5*": "W to 4 W; C to 1 W; H to 1 W; F to 1 W (×3)"}, "at_the_top": {"bonds_to_the_slab_Å": {"Al1–W(s)": [2.81, 2.81, 3.06], "C6–W(s)": [2.4], "H9–W(s)": [2.03], "C10–W(s)": [2.61], "F14–W(s)": [2.26], "W15–W(s)": [2.5, 2.83, 2.92, 3.29], "F16–W(s)": [2.13], "F18–W(s)": [2.11], "F19–W(s)": [2.15], "F20–W(s)": [2.06]}, "own_bonds_Å": {"Al1–C2": 1.96, "C6–H9": 1.16, "Al1–C10": 2.03, "Al1–F14": 1.78, "C6–W15": 2.18, "W15–F16": 2.0, "W15–F17": 1.96, "W15–F18": 2.06, "W15–F19": 2.1, "W15–F20": 2.42}, "bader_charge_e": -2.04, "bader_charges_e": {"Al1": 2.06, "C2": -0.7, "C6": -0.5, "C10": -0.77, "F14": -0.86, "W15": 1.87, "F16": -0.65, "F17": -0.65, "F18": -0.67, "F19": -0.69, "F20": -0.69}, "work_function_eV": {"clean": 5.04, "with_it": 5.18}, "d_band_centre_of_the_bonded_atoms_when_clean_eV": 0.01, "largest_move_of_a_slab_atom_Å": 0.18, "wavenumbers_cm-1": "99i 69i 55 69 72 77 88 116 124 134 138 165 166 175 176 186 194 197 252 258 269 296 303 329 347 358 381 387 395 436 438 469 475 519 542 572 618 637 647 660 681 688 1161 1178 1198 1274 1318 1363 1400 1405 1436 2305 2731 2822 2920 2925 2948 2993 2994 3013"}}, "notes": ["Whatever has over nine atoms other than H is in a wider cell than the rest. Each energy is taken against its own cell's clean slab.", "Past the top further bonds part, to give W(CH3)F4* + Al(CH3)F* + CH3* + F*, so the path doesn't end at the equation's products, and any backward rate follows only from detailed balance."], "doubts": ["Some of these results are doubtful; see the notes after them."], "notes_on_the_results": {"doubts": ["Al(CH3)3F* has a pose 0.84 eV lower in rev-vdW-DF2 that counts as broken, though its Al–C distance is only 2.71 Å, so its energy depends on where a bond is taken to end.", "Al(CH3)2F* is 0.14 eV higher in rev-vdW-DF2 in the lowest pose found with no bond past the usual limit.", "The minimum just before the top, with the reactants side by side, lies 0.11 eV below them apart, so the barrier from there is that much higher."]}, "run_times": ["a search for a fragment's poses with the learned potential PET-MAD (114 atoms): 842 s on 16 vCPUs (Intel Xeon).", "a search for a step's saddles with the learned potential PET-MAD (120 atoms): 5,508 s on 16 vCPUs (AMD EPYC).", "rev-vdW-DF2 search for a saddle and its ends in our DFT code, with the learned potential PET-MAD choosing the steps (120 atoms): 24,327 s on 16 vCPUs (Intel Xeon).", "rev-vdW-DF2 relaxation of a slab in our DFT code (100 atoms): 89 s on 16 vCPUs (AMD EPYC).", "rev-vdW-DF2 single point on a slab in our DFT code, with a search for lower electronic states, 2 runs (100 atoms): 66 to 1,211 s each on 16 vCPUs (AMD EPYC, Intel Xeon).", "r²SCAN+rVV10 single point on a slab in our DFT code, with a search for lower electronic states, 2 runs (100 to 120 atoms): 385 to 402 s each on 16 vCPUs (AMD EPYC).", "optB88-vdW single point on a slab in our DFT code, with a search for lower electronic states, 2 runs (100 to 120 atoms): 130 to 452 s each on 16 vCPUs (AMD EPYC, Intel Xeon).", "RPBE single point on a slab in our DFT code, with a search for lower electronic states, 2 runs (100 to 120 atoms): 159 to 353 s each on 16 vCPUs (Intel Xeon).", "searches for saddles and their ends with a learned potential, and not DFT (120 atoms): 41 s on one shared H100.", "rev-vdW-DF2 relaxation of a held top in our DFT code, with the learned potential PET-MAD choosing the steps (120 atoms): 289 s on 16 vCPUs (AMD EPYC).", "a run of our DFT code that needed more memory (120 atoms): 1,169 s on 16 vCPUs (Intel Xeon).", "rev-vdW-DF2 single point on a slab in our DFT code, with a search for lower electronic states (120 atoms): 303 s on 32 vCPUs (AMD EPYC).", "rev-vdW-DF2 force constants of an adsorbate by finite differences in our DFT code, 4 runs (120 atoms): 1,323 to 2,148 s each on 16 vCPUs (AMD EPYC, Intel Xeon)."]}